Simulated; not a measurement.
{"formula": "MgHf2ZrIr4", "space_group": "R-3m", "property": "relaxed structure and formation energy", "method": {"name": "r²SCAN", "program": "our DFT code", "known_error": "On alloys and other crystals with few anions or none in our tests, it missed measured formation enthalpies by 0.05 eV per atom and volumes by 1.5% on average. Its competing phases and elements may have used any of our builds. Put on one zero, their energies agreed within 0.13 meV per atom in nine of ten, but about one magnetic run in fifty ended in another state."}, "notes": ["A learned potential took the relaxation's first steps, and DFT finished it. No distortion of lower symmetry was looked for, except any that an order of spins or orbitals brings, so the crystal may be unstable against one.", "The values with spin–orbit coupling rest on a further run, with no atom moved and the spins started along c. All the others leave it out. In our tests on six compounds, our DFT code and VASP differed by 0.01 eV per atom on average in the coupling's effect on the formation energy.", "The hull is built from a list of measured and predicted phases of these elements, in the same method. Most of those were relaxed by a learned potential and then loosely by DFT, which in a few left the potential's cell as it was.", "In our tests the cohesive energies of 22 transition metals missed by 0.4 eV per atom on average, and a compound carries its elements' errors in proportion.", "The states at the Fermi level are averaged over about 0.1 eV.", "A label such as Ir1 counts that element's sites, in the structure's order.", "Our list of phases has no other structure of this formula, so none was compared.", "The magnetic orders were compared without spin–orbit coupling, which is strong on Ir, and can change which is lowest."], "caution": "Some of these results are doubtful; see the notes after them.", "values": {"formation_energy_eV_per_atom": -0.891, "energy_above_hull_meV_per_atom": 81, "cohesive_energy_eV_per_atom": 6.97, "band_gap_eV": 0.0, "states_at_fermi_level_per_eV_per_atom": 0.67, "unenhanced_sommerfeld_coefficient_mJ_per_K2_per_mol_of_atoms": 1.59, "density_g_per_cm3": 15.1, "volume_Å3_per_atom": 17.06, "magnetic_order": "ferromagnetic", "kind_of_order_is_decided_in_this_method": true, "net_moment_μB_per_formula_unit": 1.36, "formation_energy_with_spin_orbit_eV_per_atom": -0.879, "band_gap_with_spin_orbit_eV": 0.0, "states_at_fermi_level_with_spin_orbit_per_eV_per_atom": 0.66, "dimensions_of_bonding": 3, "is_polar": false, "nearest_neighbours_Å": {"Zr–Ir": 2.74, "Hf–Ir": 2.76, "Mg–Ir": 2.83}, "neighbours": {"Mg": "8 Ir (6 at 2.83 and 2 at 2.87 Å) and 6 Hf at 3.18 Å", "Hf": "8 Ir (4 at 2.76, 1 at 2.86 and 3 at 2.87 Å), 3 Mg at 3.18 Å and 3 Zr at 3.31 Å", "Zr": "8 Ir (2 at 2.74 and 6 at 2.79 Å) and 6 Hf at 3.31 Å", "Ir1": "3 Zr at 2.79 Å, 4 Hf (1 at 2.86 and 3 at 2.87 Å), 1 Mg at 2.87 Å and 6 Ir (3 at 3.17 and 3 at 3.24 Å)", "Ir2": "1 Zr at 2.74 Å, 4 Hf at 2.76 Å, 3 Mg at 2.83 Å and 6 Ir (3 at 3.24 and 3 at 3.32 Å)"}, "lowest_mixture_of_other_formulas": [{"formula": "MgHfIr2", "space_group": "Fm-3m", "share_of_atoms": 0.5, "formation_energy_eV_per_atom": -0.908, "structure_is_from": "the Materials Project"}, {"formula": "HfZrIr2", "space_group": "Cmcm", "share_of_atoms": 0.5, "formation_energy_eV_per_atom": -1.036, "structure_is_from": "OQMD"}], "energy_above_that_mixture_meV_per_atom": 81}, "structure": {"cell": {"a": 4.587, "c": 22.472}, "sites": [["Mg", "3a", 0, 0, 0], ["Hf", "6c", 0, 0, 0.2549], ["Zr", "3b", 0, 0, 0.5], ["Ir", "6c", 0, 0, 0.1277], ["Ir", "6c", 0, 0, 0.3779]], "relaxed_in": "r²SCAN", "before_relaxation": {"source": "a calculated one from the Alexandria database", "space_group": "R-3m", "cell": {"a": 4.612, "c": 22.593}, "sites": [["Mg", "3a", 0, 0, 0], ["Hf", "6c", 0, 0, 0.2548], ["Zr", "3b", 0, 0, 0.5], ["Ir", "6c", 0, 0, 0.1278], ["Ir", "6c", 0, 0, 0.3777]]}}, "notes_on_the_results": {"notes": ["In a separate calculation of its elastic constants at 0 K, a strain lowered the structure's energy, so it came out mechanically unstable. These values are for it undistorted.", "The formation energy is relative to hcp Mg, hcp Hf, ω-Zr (lower in r²SCAN than its usual form) and fcc Ir.", "DFT often gives a metal weak moments that the real one lacks, so this one's may not be real."]}, "run_times": {"relaxation_and_ground_state": ["The learned potential PET-MAD, first guess at the structure, which DFT may not use (8 atoms): 13 s on 4 vCPUs (AMD EPYC).", "Our DFT code, r²SCAN single point, 9 runs: from 7 s (8 atoms, 256 k-points, light settings) to 38 s (16 atoms, 128 k-points, spin-polarised, light settings) on 4 vCPUs (AMD EPYC), summing to 3.2 min.", "Our DFT code, r²SCAN single point, 2 runs (spin-polarised): 16 s (16 atoms, 128 k-points, light settings) and 22 s (8 atoms, 864 k-points) on 16 vCPUs (AMD EPYC).", "Our DFT code, r²SCAN relaxation (8 atoms, 256 k-points, spin-polarised, 5 steps): 18 s on 16 vCPUs (AMD EPYC).", "Our DFT code, r²SCAN single point, 4 runs (spin-polarised, light settings): from 70 s (16 atoms, 128 k-points) to 77 s (8 atoms, 256 k-points) on 4 vCPUs (AMD EPYC), summing to 4.9 min.", "Our DFT code, r²SCAN single point, 7 runs (16 atoms, 128 k-points, spin-polarised, light settings): 41 to 50 s each on 16 vCPUs (AMD EPYC), summing to 5.5 min.", "Our DFT code, r²SCAN single point with band energies (8 atoms, 864 k-points, bands at 154 k-points, spin-polarised): 28 s on 16 vCPUs (AMD EPYC).", "Our DFT code, r²SCAN single point with density of states (8 atoms, 196 k-points, 1,568-point k-mesh for the density of states, spin-polarised): 14 s on 16 vCPUs (AMD EPYC).", "Our DFT code, r²SCAN+SOC single point with density of states (8 atoms, 196 k-points, 1,568-point k-mesh for the density of states): 52 s on 16 vCPUs (Intel Xeon).", "Together these used 2.7 vCPU-hours."]}}